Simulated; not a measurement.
{"step": "SiBrCl3* → SiCl3* + Br*", "face": "Mo₅Si₃(110)", "about": "Part of a network of reactions for the thermal atomic layer deposition of Mo5Si3 on itself. The slab was cut from the crystal at rev-vdW-DF2's lattice (a = 9.661, c = 4.905 Å), and is 6.8 Å thick, with its lowest 39% of atoms held and Si outermost. In rev-vdW-DF2 it had the lowest surface energy of 18 endings of 3 low-index faces that aren't polar, each in its smallest cell, at chemical potentials midway between those of the film's equilibria with its two neighbouring solids. In rev-vdW-DF2's tests of this slab with Cl, CO and an adatom, a finer k-mesh than the energies' moved an energy of adsorption by up to 0.01 eV (0.7%), a wider cell (where the site was the same) by 0.010 eV (0.5%), and more held layers by 0.11 eV (5.8%), where the percentages are of those energies' mean size.", "method": "Plane-wave PAW DFT in our DFT code. rev-vdW-DF2 made the structures and vibrations, from starts that learned potentials proposed, and r²SCAN+rVV10, optB88-vdW and RPBE are single points on those structures. optB88-vdW is close kin to rev-vdW-DF2, so their agreement shows little, and RPBE has no dispersion, so it binds large fragments too weakly. A star marks what is adsorbed. Each fragment is alone in its cell on a clean face, where a film that grows is crowded and rough. Energies are electronic, with no zero-point energy unless they say so. The slab is Mo30Si24, with its lowest 21 atoms held, in a cell of 1.01 nm² by 25 Å, with a dipole correction. Its k-mesh is 2×2 shifted for structures and 3×3 for energies, which are extrapolated from a Gaussian smearing of 0.2 eV. Each energy had a search for lower electronic states. rev-vdW-DF2's also tested for a magnet, and the other methods have spin only where it found one. Wavenumbers are with the slab held still, so by the reduced mass the stretch of a bond to one of its atoms is too low, by up to about half where that atom is much the lighter. Reactants and products are each at their lowest found, and apart, from runs that aren't among those timed here. For a metal complex that any cycle doses, a whole silane, H2, O2, O3 and N2O, that is only among the forms in which it lands from the gas. Free molecules and solids were relaxed in rev-vdW-DF2 too, in cells and meshes of their own, and each method has one cutoff for them and the slab. Atoms count as bonded within 1.22 times the sum of their covalent radii plus 0.1 Å, and hollows of different stacking aren't told apart.", "search": "The learned potential PET-MAD began 18 scans and 40 guesses with the bonds half made, and refined the lowest, which it also tried at 24 other places. Another learned potential climbed from 32 copies of the lowest tops. DFT tried 2 of the lowest paths, and a lower one may exist. Moves between sites and conformers are taken to be faster than the step. One calculator jumped between all these structures, which is the likely cause of any warning on its trajectory's energy.", "known_errors": ["Against 15 barriers of small molecules on Ru, Rh, Ir and NiAl, derived from measurements (three are those of functionals that match molecular beams, one of them RPBE), the mean absolute error was 0.41 eV (46% of the mean size) in rev-vdW-DF2, 0.50 (55%) in r²SCAN+rVV10, 0.35 (39%) in optB88-vdW and 0.16 (18%) in RPBE. On average rev-vdW-DF2 put the 7 from the gas 0.56 eV (77%) too low, the 5 splittings on the surface 0.29 eV (31%) too low and the 3 recombinations 0.28 eV (22%) too high. In rev-vdW-DF2, 29 differences between them of over 0.2 eV (0.87 on average) were 58% off, and 86% had the right sign. So rev-vdW-DF2 missed our pass mark (0.2 eV and 25%, with differences under 50% off and 85% right in sign). RPBE met it. Trends between faces are barely tested. No measured case had a halogen, a precursor or a large ligand, or was on Mo or a silicide.", "A random 162 steps were searched again on PET-MAD alone, about three times as hard and from another seed. In rev-vdW-DF2 its top was over 0.1 eV lower (about 14% of a typical barrier) in 24, and that much higher in 11. Only 10 of the lower ones were converged saddles that lead to the products, and those were at most 0.5 eV lower.", "As a test of the program alone, VASP made r²SCAN+rVV10 single points on the same structures for 1099 steps of smaller fragments without spin. Its barriers differed from our DFT code's by a mean 0.004 eV (0.6% of their mean size), and by at most 0.03."], "outcome": "The top is a saddle that was converged on DFT's forces, with a negative curvature along its mode. DFT relaxations from its two sides gave the structures before and after it. Those could stop at 0.05 eV/Å, so either may be a shelf and no true minimum. It's the highest point of a path of several stages, not all of which DFT followed. The reactants are still whole on both sides of this saddle, so it only changes how they're bound. A further search went on from there towards the products, and its top lies 1.01 eV lower in rev-vdW-DF2.", "top_above_the_reactants_eV": {"rev-vdW-DF2": 0.35, "r²SCAN+rVV10": 0.53, "optB88-vdW": 0.39, "RPBE": 0.77, "range": "0.42 eV, 82% of their mean size (0.18 eV without RPBE)"}, "top_above_the_free_molecule_eV": {"rev-vdW-DF2": -0.08, "r²SCAN+rVV10": 0.06, "optB88-vdW": -0.16, "RPBE": 1.02, "range": "1.18 eV, 358% of their mean size (0.22 eV without RPBE)", "signs": "differ"}, "reaction_energy_eV": {"rev-vdW-DF2": -1.81, "r²SCAN+rVV10": -1.76, "optB88-vdW": -1.73, "RPBE": -1.09, "range": "0.72 eV, 45% of their mean size (0.08 eV without RPBE)", "signs": "agree"}, "rates": {"about": "By transition-state theory, at kT/h over the highest in free energy of the top and the two sides, with no tunnelling, diffusion or count of equivalent paths. Where two fragments meet, a constant is per site, and is to be multiplied by both coverages. The adsorbate's atoms vibrate harmonically on a rigid slab, with imaginary modes and those under 50 cm⁻¹ raised to that, which understates the entropy of what is loosely bound.", "°C": [200, 300, 400], "forward": {"rev-vdW-DF2_zero_point_change_to_the_top_eV": -0.03, "rev-vdW-DF2_prefactor_over_the_top_at_300_°C_per_s": "3.5e+12", "log10_rate_constant_per_s": {"rev-vdW-DF2": [9.1, 9.7, 10.2], "r²SCAN+rVV10": [7.2, 8.1, 8.8], "optB88-vdW": [8.6, 9.3, 9.8], "RPBE": [4.6, 6.0, 7.0], "range": [4.5, 3.7, 3.2], "range_without_RPBE": [1.9, 1.6, 1.4]}}, "backward": {"rev-vdW-DF2_zero_point_change_to_the_top_eV": -0.01, "rev-vdW-DF2_prefactor_over_the_top_at_300_°C_per_s": "1.3e+13", "log10_rate_constant_per_s": {"rev-vdW-DF2": [-9.8, -5.8, -2.9], "r²SCAN+rVV10": [-11.1, -6.9, -3.9], "optB88-vdW": [-9.3, -5.4, -2.6], "RPBE": [-6.6, -3.2, -0.7], "range": [4.5, 3.7, 3.2], "range_without_RPBE": [1.8, 1.5, 1.3]}}, "from_the_gas": {"about": "Of an ideal gas that is trapped at every collision, and then either leaves or takes this step, on 15 sites a nm².", "collisions_per_site_and_s_at_10_Pa": [5500.0, 5000.0, 4600.0], "log10_chance_per_collision": {"rev-vdW-DF2": [-3.5, -3.4, -3.4], "r²SCAN+rVV10": [-5.0, -4.7, -4.5], "optB88-vdW": [-2.6, -2.7, -2.8], "RPBE": [-15.3, -13.2, -11.7], "range": [12.7, 10.5, 8.9], "range_without_RPBE": [2.4, 2.0, 1.7]}}}, "in_rev-vdW-DF2": {"apart": {"SiBrCl3*": "no bond to the slab", "Br*": "Br to 2 Mo", "SiCl3*": "Cl to 1 Mo; Si to 1 Mo"}, "along_the_path": {"before": {"eV_against_the_top_on_the_structures_mesh": -0.25, "parting_Si2–Br5_Å": 2.21, "bonded": "no bond to the slab"}, "top": {"eV_against_the_top_on_the_structures_mesh": 0.0, "parting_Si2–Br5_Å": 2.67, "bonded": "Br to 2 Mo"}, "after": {"eV_against_the_top_on_the_structures_mesh": -1.7, "parting_Si2–Br5_Å": 2.64, "bonded": "Cl to 2 Mo; Si to 1 Si; Br to 2 Mo"}}, "at_the_top": {"bonds_to_the_slab_Å": {"Br5–Mo(s)": [2.62, 2.63]}, "own_bonds_Å": {"Cl1–Si2": 2.08, "Si2–Cl3": 2.07, "Si2–Cl4": 2.07, "Si2–Br5": 2.67}, "bader_charge_e": -0.37, "bader_charges_e": {"Cl1": -0.72, "Si2": 2.17, "Cl3": -0.71, "Cl4": -0.71, "Br5": -0.4}, "work_function_eV": {"clean": 4.92, "with_it": 4.97}, "d_band_centre_of_the_bonded_atoms_when_clean_eV": -0.32, "largest_move_of_a_slab_atom_Å": 0.12, "wavenumbers_cm-1": "52i 20 25 43 54 69 81 118 147 156 166 229 411 518 535", "structure_Å": "Cl1 0.00 0.00 2.66; Si2 1.96 -0.66 2.82; Cl3 2.02 -1.93 4.45; Cl4 3.15 0.99 3.23; Br5 3.61 -2.12 1.32; Mo(s) 4.39 -0.99 -0.91; Mo(s) 2.53 -2.99 -0.91"}}, "notes": ["SiBrCl3* is taken as it lands from the gas, with no full bond from its Si to the slab. A form with one may be much lower, and may be the one in which it lands on another face.", "In RPBE the reactant lies above the free molecule at this structure, so that method's rates here mean little."], "run_times": ["a search for a fragment's poses with the learned potential PET-MAD (59 atoms): 335 s on 16 vCPUs (AMD EPYC).", "a search for a step's saddles with the learned potential PET-MAD, 2 runs (59 atoms): 518 to 1,543 s each on 16 vCPUs (AMD EPYC, Intel Xeon).", "rev-vdW-DF2 search for a saddle and its ends in our DFT code, with the learned potential PET-MAD choosing the steps, 2 runs (59 atoms): 790 to 916 s each on 16 vCPUs (AMD EPYC, Intel Xeon).", "rev-vdW-DF2 relaxation of a slab in our DFT code (54 atoms): 20 s on 16 vCPUs (AMD EPYC).", "rev-vdW-DF2 single point on a slab in our DFT code, with a search for lower electronic states, 3 runs (54 to 59 atoms): 17 to 190 s each on 16 vCPUs (AMD EPYC, Intel Xeon).", "r²SCAN+rVV10 single point on a slab in our DFT code, with a search for lower electronic states, 2 runs (54 to 59 atoms): 51 to 115 s each on 16 vCPUs (AMD EPYC).", "optB88-vdW single point on a slab in our DFT code, with a search for lower electronic states, 2 runs (54 to 59 atoms): 20 to 41 s each on 16 vCPUs (AMD EPYC, Intel Xeon).", "RPBE single point on a slab in our DFT code, with a search for lower electronic states, 2 runs (54 to 59 atoms): 37 to 41 s each on 16 vCPUs (AMD EPYC, Intel Xeon).", "searches for saddles and their ends with a learned potential, and not DFT (59 atoms): 24 s on one shared H100.", "rev-vdW-DF2 force constants of an adsorbate by finite differences in our DFT code (59 atoms): 434 s on 16 vCPUs (Intel Xeon)."]}